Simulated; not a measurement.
{"formula": "K2CdO2", "space_group": "Pbcn", "property": "point defect", "of": {"defect": "interstitial K"}, "method": {"name": "DD-RSH-CAM supercell at one k-point, with the atoms held where r²SCAN left them after a search in PBEsol, and corrected for its size", "program": "VASP 6.6.1, with our DFT code for the band gap and the permittivities, and pydefect 0.10.1 for the correction"}, "notes": ["Charges from +1 to −1 were calculated, in a supercell of 80 atoms whose images lie 12.3 Å apart. There, at one mean-value k-point, away from Γ, VASP relaxed six defect structures with PBEsol, and then, with r²SCAN, the best at each charge that the defect held. A relaxation stops, often at its first step in the second functional, once it is predicted to gain under 4 meV more in the first or 8 meV in the second, and that gain is counted. One that runs out of steps may have up to 50 meV left. The size correction (after Kumagai and Oba) uses a static permittivity of 8.4 to 11.5 by axis.", "Only its likeliest places were calculated, so a lower one may have been missed. Only the nearest neighbours are listed, so longer bonds may be left out.", "The remaining notes are on the crystal's structure and ground state.", "The gap of an oxide of Zn, Cd, In or tetravalent Sn in r²SCAN is often half the real one."], "caution": "Some of these results are doubtful; see the notes after them.", "structure": {"cell": {"a": 9.974, "b": 6.173, "c": 6.196}, "sites": [["K", "8d", 0.1554, 0.102, 0.1087], ["Cd", "4c", 0, 0.5388, 0.25], ["O", "8d", 0.0992, 0.3003, 0.4794]], "relaxed_in": "r²SCAN", "starting_structure": "a measured one from the Crystallography Open Database"}, "values": {"host_band_gap_eV": 4.33, "stable_charges": [1, 0], "transition_levels": [{"charges": "+1/0", "above_valence_band_eV": 4.27, "below_conduction_band_eV": 0.06, "kind": "shallow donor"}]}, "ground_state": {"method": "r²SCAN", "program": "our DFT code", "energy_above_hull_meV_per_atom": 0, "magnetic_order": "none"}, "notes_on_the_results": {"notes": ["VASP then ran DD-RSH-CAM on two of the defect's structures and on the perfect cell, with the atoms held. Those are the states that were stable in r²SCAN or might become so, and the hybrid hasn't tested any other charge. The valence-band top is the perfect cell's highest level, moved by r²SCAN's step from its k-point to the true top, and the gap of 4.3 eV is DD-RSH-CAM's by our DFT code. DD-RSH-CAM's share of exact exchange falls from 100% at short range to 30% at long range, which is the inverse of the crystal's electronic permittivity, and is half way between at 0.4 Å.", "As the Fermi level rises through the gap, the defect's charge goes from +1 to 0. (+1/0) is shallow: no deeper state of its electron was found, and a hydrogen-like model with a calculated band mass of 0.41 free-electron masses binds it by roughly 0.058 eV. No negative state was found to be stable in the gap.", "Counting from the valence-band top, the study from r²SCAN's energies, in HSE06's gap of 2.7 eV, has (+1/0) shallow, about 0.058 eV from the conduction-band bottom by a hydrogen-like model.", "At a charge of +1, it has 4 O at 2.55 to 2.76 Å, 2 K at 2.74 to 2.89 Å and 1 Cd at 2.93 Å, and 2 K atoms have moved 1.0 to 1.2 Å away from it.", "In DD-RSH-CAM some of the charge is in a band at a charge of 0, so that state is left out.", "These further numbers aren't settled. A state at a charge of 0 isn't counted, since some of the charge is in a band. If it is counted, then by DD-RSH-CAM's own states, at +1 and 0, (+1/0) lies 0.11 eV below the conduction-band bottom. The energy of so spread an electron depends on the cell. At its one k-point, the perfect crystal's lowest empty level lies 0.43 eV above the conduction-band bottom, and the electron gains up to 0.46 eV by exchange with itself.", "A shallow level's depth isn't the hybrid's own, since the model takes its mass and permittivity from the study in r²SCAN. In our tests on nine oxides of Zn, Cd or main-group metals, DD-RSH-CAM's gap was always wider than the measured one, by 0.7 eV on average. So this gap may be too wide, and levels may lie nearer one edge or both than is given.", "The remaining notes are on the crystal's structure and ground state.", "Learned potentials relaxed some other structures of this formula and put them higher, and DFT didn't calculate them, so one may still be lower."], "on_the_method": {"known_error": "This sort of defect wasn't checked systematically, but donors' levels deeper than 0.1 eV were 0.4 eV from measured ones on average, and anion vacancies' 0.2 eV."}}, "run_times": {"this_property": ["Our DFT code, r²SCAN DFPT permittivity and Born charges with their ground state (20 atoms, 36 k-points, further k-points of its own for the field's response): 5 s on one H100 GPU.", "Our DFT code, RPA@r²SCAN dielectric matrix at one q-point with its ground state (20 atoms, 2 k-points, 1,591 empty bands, 150 eV screening cutoff): 80 s on 16 vCPUs (Intel Xeon).", "Our DFT code, DD-RSH-CAM single point (20 atoms, 24 k-points): 84 s on 16 vCPUs (Intel Xeon).", "Our DFT code, r²SCAN single point (20 atoms, 24 k-points): 21 s on 4 vCPUs (Intel Xeon).", "Our DFT code, HSE06 single point (20 atoms, 24 k-points): 69 s on 16 vCPUs (AMD EPYC).", "Our DFT code, r²SCAN single point with band energies (20 atoms, 75 k-points, bands at 4 k-points): 37 s on 4 vCPUs (Intel Xeon).", "Our DFT code, r²SCAN DFPT Γ-point phonons, permittivity and Born charges with their ground state (20 atoms, 36 k-points, further k-points of its own for the field's response): 97 s on 16 vCPUs (AMD EPYC).", "pydefect, finite-size charge corrections, 7 runs: 2 s each on 4 vCPUs (AMD EPYC), summing to 14 s.", "Its runs, timed or not, include those on the perfect crystal, and the semilocal search for the defect's structures."]}}